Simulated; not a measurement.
{"series": "Loss of CO from Ni(CO)3Z (Z neutral) as a neutral molecule, in the gas", "what_changes": "the ligand Z, which stays", "about": "These values are gathered from the members' own records, and the series may have further members that aren't given here. A pair of members is compared in the methods that have both. The methods disagree on it if two put it in opposite orders, each by more than any stated margin, and it's otherwise too close to tell if one is within that margin. Signs are counted likewise. A percentage is null where the mean size is within the margin. Agreement between methods doesn't show that they're right.", "quantities": [{"quantity": "the reaction's enthalpy at 298 K, in kJ/mol", "methods_and_checks": ["Single points, in Gaussian bases, on PBE0-D3(BJ) structures, with shared vibrational and spin–orbit terms. CCSD(T) is in a triple-zeta basis, with MP2's correction to quadruple zeta. A member may never have been made. The check that follows covers only the members that are marked as within it. On 25 measured binding enthalpies of neutral ligands (mostly CO on transition metals, and amines and ethers on group 13), ωB97M-V is off by a mean of 13 kJ/mol (12%), and misses the marks that were set beforehand."], "members": [{"member": "Ni(C2H4)(CO)3 (Z = C2H4, ethylene)", "note": "It's within the check. ωB97M-V's reaction energy is 26 kJ/mol below CCSD(T)'s 86 (both electronic), so the main value is unsure.", "ωB97M-V": 53.5, "PBE0-D3(BJ)": 67.6, "r²SCAN-D4": 93.1, "ωB97M(2)": 111.2, "CCSD(T)": 79.9}, {"member": "Ni(vtms)(CO)3 (Z = vtms, vinyltrimethylsilane)", "note": "It's within the check. ", "ωB97M-V": 53.5, "PBE0-D3(BJ)": 66.3, "r²SCAN-D4": 91.7, "ωB97M(2)": 109.6, "CCSD(T)": 76.7}, {"member": "Ni(C2Me2)(CO)3 (Z = C2Me2, 2-butyne)", "note": "It's within the check. ", "ωB97M-V": 31.1, "PBE0-D3(BJ)": 41.5, "r²SCAN-D4": 63.9, "ωB97M(2)": 83.8, "CCSD(T)": 54.1}, {"member": "Ni(CO)4 (Z = CO, carbonyl)", "note": "It's within the check. ωB97M-V's reaction energy is 29 kJ/mol below CCSD(T)'s 131 (both electronic), so the main value is unsure. The DFT code warned of Ni(CO)4 in CCSD(T) (failed full ci check), so that method's value is less sure. ", "ωB97M-V": 95.4, "PBE0-D3(BJ)": 111.9, "r²SCAN-D4": 137.7, "ωB97M(2)": 157.2, "CCSD(T)": 124.8}, {"member": "Ni(CO)3(N2) (Z = N2, dinitrogen)", "note": "It's within the check. ωB97M-V's reaction energy is 26 kJ/mol below CCSD(T)'s 125 (both electronic), so the main value is unsure. ", "ωB97M-V": 93.2, "PBE0-D3(BJ)": 106.5, "r²SCAN-D4": 129.5, "ωB97M(2)": 146.7, "CCSD(T)": 119.2}, {"member": "Ni(CO)3(CNMe) (Z = CNMe, methyl isocyanide)", "note": "It's within the check. ωB97M-V's reaction energy is 31 kJ/mol below CCSD(T)'s 132 (both electronic), so the main value is unsure. ", "ωB97M-V": 94.5, "PBE0-D3(BJ)": 111.0, "r²SCAN-D4": 136.3, "ωB97M(2)": 154.4, "CCSD(T)": 125.4}, {"member": "Ni(CO)3(PF3) (Z = PF3, trifluorophosphine)", "note": "It's within the check. ωB97M-V's reaction energy is 28 kJ/mol below CCSD(T)'s 143 (both electronic), so the main value is unsure. The DFT code warned of Ni(CO)3(PF3) in CCSD(T) (failed full ci check), so that method's value is less sure. ", "ωB97M-V": 108.6, "PBE0-D3(BJ)": 126.0, "r²SCAN-D4": 153.3, "ωB97M(2)": 169.3, "CCSD(T)": 136.6}, {"member": "Ni(CO)3(PH3) (Z = PH3, phosphine)", "note": "It's within the check. ωB97M-V's reaction energy is 27 kJ/mol below CCSD(T)'s 137 (both electronic), so the main value is unsure. The DFT code warned of Ni(CO)3(PH3) in CCSD(T) (failed full ci check), so that method's value is less sure. ", "ωB97M-V": 102.9, "PBE0-D3(BJ)": 122.0, "r²SCAN-D4": 148.2, "ωB97M(2)": 161.5, "CCSD(T)": 130.3}, {"member": "Ni(CO)3(PMe3) (Z = PMe3, trimethylphosphine)", "note": "It's within the check. ωB97M-V's reaction energy is 28 kJ/mol below CCSD(T)'s 143 (both electronic), so the main value is unsure. The DFT code warned of Ni(CO)3(PMe3) in CCSD(T) (failed full ci check), so that method's value is less sure. ", "ωB97M-V": 109.4, "PBE0-D3(BJ)": 129.3, "r²SCAN-D4": 157.1, "ωB97M(2)": 168.0, "CCSD(T)": 136.9}, {"member": "Ni(CO)3(PEt3) (Z = PEt3, triethylphosphine)", "note": "It's within the check. ωB97M-V's reaction energy is 25 kJ/mol below CCSD(T)'s 145 (both electronic), so the main value is unsure. The DFT code warned of Ni(CO)3(PEt3) in CCSD(T) (failed full ci check), so that method's value is less sure. ", "ωB97M-V": 112.8, "PBE0-D3(BJ)": 131.8, "r²SCAN-D4": 159.4, "ωB97M(2)": 169.5, "CCSD(T)": 138.2}, {"member": "Ni(CO)3(NH3) (Z = NH3, ammine)", "note": "It's within the check. ωB97M-V's reaction energy is 29 kJ/mol below CCSD(T)'s 127 (both electronic), so the main value is unsure. The DFT code warned of Ni(CO)3(NH3) in CCSD(T) (failed full ci check), so that method's value is less sure.", "ωB97M-V": 91.8, "PBE0-D3(BJ)": 110.5, "r²SCAN-D4": 136.6, "ωB97M(2)": 138.4, "CCSD(T)": 120.9}, {"member": "Ni(CO)3(NMe3) (Z = NMe3, trimethylamine)", "note": "It's within the check. The DFT code warned of Ni(CO)3(NMe3) in CCSD(T) (failed full ci check), so that method's value is less sure.", "ωB97M-V": 96.6, "PBE0-D3(BJ)": 114.0, "r²SCAN-D4": 139.6, "ωB97M(2)": 141.9, "CCSD(T)": 120.6}, {"member": "Ni(CO)3(py) (Z = py, pyridine)", "note": "It's within the check. ωB97M-V's reaction energy is 31 kJ/mol below CCSD(T)'s 127 (both electronic), so the main value is unsure.", "ωB97M-V": 90.1, "PBE0-D3(BJ)": 107.5, "r²SCAN-D4": 132.4, "ωB97M(2)": 135.9, "CCSD(T)": 120.9}, {"member": "Ni(CO)3(NCMe) (Z = NCMe, acetonitrile)", "note": "It's within the check. ωB97M-V's reaction energy is 30 kJ/mol below CCSD(T)'s 125 (both electronic), so the main value is unsure. ", "ωB97M-V": 88.8, "PBE0-D3(BJ)": 103.0, "r²SCAN-D4": 126.3, "ωB97M(2)": 138.5, "CCSD(T)": 119.1}, {"member": "Ni(CO)3(OH2) (Z = OH2, aqua)", "note": "It's within the check.", "ωB97M-V": 93.0, "PBE0-D3(BJ)": 110.5, "r²SCAN-D4": 133.5, "ωB97M(2)": 128.5, "CCSD(T)": 112.2}, {"member": "Ni(CO)3(thf) (Z = thf, tetrahydrofuran)", "note": "It's within the check.", "ωB97M-V": 91.0, "PBE0-D3(BJ)": 107.6, "r²SCAN-D4": 130.5, "ωB97M(2)": 128.4, "CCSD(T)": 114.2}, {"member": "Ni(CO)3(SMe2) (Z = SMe2, dimethyl sulfide)", "note": "It's within the check. ωB97M-V's reaction energy is 26 kJ/mol below CCSD(T)'s 125 (both electronic), so the main value is unsure. ", "ωB97M-V": 93.1, "PBE0-D3(BJ)": 110.4, "r²SCAN-D4": 135.3, "ωB97M(2)": 144.8, "CCSD(T)": 119.4}], "agreement": {"margin": 4.0, "all methods": {"on_each_member's_sign": {"agree": 17, "disagree": 0}, "on_each_pair's_order": {"agree": 90, "disagree": 4, "too_close_to_tell": 42}}, "PBE0-D3(BJ) against ωB97M-V": {"on_each_member's_sign": {"agree": 17, "disagree": 0}, "on_each_pair's_order": {"agree": 96, "disagree": 0, "too_close_to_tell": 40}, "mean_difference": 16.4, "mean_absolute_difference_as_percent_of_the_mean_size": 18.5, "mean_absolute_difference_in_changes_between_members_as_percent_of_their_mean_size": 13.1}, "r²SCAN-D4 against ωB97M-V": {"on_each_member's_sign": {"agree": 17, "disagree": 0}, "on_each_pair's_order": {"agree": 97, "disagree": 0, "too_close_to_tell": 39}, "mean_difference": 41.5, "mean_absolute_difference_as_percent_of_the_mean_size": 47.0, "mean_absolute_difference_in_changes_between_members_as_percent_of_their_mean_size": 20.5}, "ωB97M(2) against ωB97M-V": {"on_each_member's_sign": {"agree": 17, "disagree": 0}, "on_each_pair's_order": {"agree": 96, "disagree": 1, "too_close_to_tell": 39}, "mean_difference": 52.3, "mean_absolute_difference_as_percent_of_the_mean_size": 59.2, "mean_absolute_difference_in_changes_between_members_as_percent_of_their_mean_size": 41.0}, "CCSD(T) against ωB97M-V": {"on_each_member's_sign": {"agree": 17, "disagree": 0}, "on_each_pair's_order": {"agree": 92, "disagree": 1, "too_close_to_tell": 43}, "mean_difference": 26.5, "mean_absolute_difference_as_percent_of_the_mean_size": 30.0, "mean_absolute_difference_in_changes_between_members_as_percent_of_their_mean_size": 17.0}}}, {"quantity": "the length of the bond that breaks, in Å", "methods_and_checks": ["Relaxed in PBE0-D3(BJ), in the DFT code. On 33 measured gas-phase bond lengths, PBE0-D3(BJ) is off by a mean of 0.009 Å (0.5%), and passes the marks that were set beforehand."], "members": [{"member": "Ni(C2H4)(CO)3 (Z = C2H4, ethylene)", "PBE0-D3(BJ)": 1.814}, {"member": "Ni(vtms)(CO)3 (Z = vtms, vinyltrimethylsilane)", "PBE0-D3(BJ)": 1.808}, {"member": "Ni(C2Me2)(CO)3 (Z = C2Me2, 2-butyne)", "PBE0-D3(BJ)": 1.802}, {"member": "Ni(CO)4 (Z = CO, carbonyl)", "PBE0-D3(BJ)": 1.805}, {"member": "Ni(CO)3(N2) (Z = N2, dinitrogen)", "PBE0-D3(BJ)": 1.797}, {"member": "Ni(CO)3(CNMe) (Z = CNMe, methyl isocyanide)", "PBE0-D3(BJ)": 1.793}, {"member": "Ni(CO)3(PF3) (Z = PF3, trifluorophosphine)", "PBE0-D3(BJ)": 1.799}, {"member": "Ni(CO)3(PH3) (Z = PH3, phosphine)", "PBE0-D3(BJ)": 1.788}, {"member": "Ni(CO)3(PMe3) (Z = PMe3, trimethylphosphine)", "PBE0-D3(BJ)": 1.78}, {"member": "Ni(CO)3(PEt3) (Z = PEt3, triethylphosphine)", "PBE0-D3(BJ)": 1.779}, {"member": "Ni(CO)3(NH3) (Z = NH3, ammine)", "PBE0-D3(BJ)": 1.779}, {"member": "Ni(CO)3(NMe3) (Z = NMe3, trimethylamine)", "PBE0-D3(BJ)": 1.776}, {"member": "Ni(CO)3(py) (Z = py, pyridine)", "PBE0-D3(BJ)": 1.782}, {"member": "Ni(CO)3(NCMe) (Z = NCMe, acetonitrile)", "PBE0-D3(BJ)": 1.787}, {"member": "Ni(CO)3(OH2) (Z = OH2, aqua)", "PBE0-D3(BJ)": 1.781}, {"member": "Ni(CO)3(thf) (Z = thf, tetrahydrofuran)", "PBE0-D3(BJ)": 1.779}, {"member": "Ni(CO)3(SMe2) (Z = SMe2, dimethyl sulfide)", "PBE0-D3(BJ)": 1.782}]}]}